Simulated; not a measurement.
{"material": "amorphous SiO₂/largely crystalline HfO₂ with an oxide layer of 50% Ga and 50% Yb", "family": "dipole layers between amorphous silica and largely crystalline hafnia", "design": {"dopant": "Ga", "codopant": "Yb", "share": 50}, "added_cations_1e14_per_cm2": {"Ga": 3.63, "Yb": 3.63}, "method": "Learned potentials made this structure. NEP89 quenched the two films, and PET-MAD relaxed them, and then, with every mass set to 25 u, melted the middle of the stack at 5000 K, held it at 3200 K for 4.5 ps, cooled it to 1400 K in 9 ps and then to 100 K, and relaxed it. r²SCAN in VASP at 420 eV (PAW, Γ point, dipole correction) then relaxed it for up to 12 steps, towards 0.12 eV/Å. Atoms tagged 0 stayed where the potentials put them, and those tagged 2 moved as one body. A threshold shift is the vacuum step of a blank, which is the same stack with a layer of HfO₂, less this stack's. The learned potential is poor for open 4f shells, so it melted Lu in place of Yb, and only the DFT relaxation tells the two apart. There Yb is trivalent, with its 4f electrons held in the core, so their levels are left out of the gap. Our DFT code has no PAW file of Eu, Gd or Yb with 4f in the core, so VASP calculated these cells. The undoped ones are our DFT code's.", "check_against_measurements": "This method missed its check: for six elements, differences between mean shifts were 0.32 V off, where 0.25 was allowed and predicting no change gives 0.44. That supports a large change's direction, and not its size. The other quantities are unchecked. No measured shift was compared for Ga. No measured shift was compared for Yb.", "limits": "There is no silicon channel, gate metal or fixed charge, and the layer was put at the interface by hand. The potentials have no explicit long-range electrostatics. PET-MAD's energies favour large dipoles more than r²SCAN's do, so it probably exaggerates differences between layers. The slab's free faces can set its gap. The melt's height is fixed by an assumed volume for each oxide, which the added thickness mostly repeats.", "note": "This is one small glass. Its step scatters from glass to glass by 0.6 to 1.2 V, depending on the layer, so only the mean of many is a prediction. A state's shares are of its weight inside VASP's PAW spheres, and another division would give other shares.", "zero_of_the_shifts": "The blank only adds HfO₂ to HfO₂, which should shift nothing, yet its vacuum step lies 0.26 ± 0.05 V from that of the stack with no layer, for an unknown cause. So the zero of these shifts is unsure by about that much, and those from the blank were mostly more negative than the measured ones.", "threshold_shift_of_all_cells_V": {"mean": 0.029, "standard_error": 0.077, "cells": 128, "mean_from_the_stack_with_no_layer": 0.294}, "r2SCAN": {"vacuum_step_hafnia_less_silica_eV": -2.244, "slab_gap_eV": 3.568, "highest_filled_state_shares": {"Si": 0.0, "O": 0.9, "Hf": 0.04, "Ga": 0.01, "Yb": 0.04}, "lowest_empty_state_shares": {"Si": 0.0, "O": 0.14, "Hf": 0.86, "Ga": 0.0, "Yb": 0.0}, "threshold_shift_V": 0.392, "largest_force_left_eV_per_angstrom": 0.076, "dopants": {"Ga": {"effective_coordination_number": 3.91, "oxygen_bond_angstrom": 1.854, "share_of_its_oxygens_on_Si": 0.35, "share_of_its_oxygens_on_Hf": 0.59}, "Yb": {"effective_coordination_number": 5.2, "oxygen_bond_angstrom": 2.177, "share_of_its_oxygens_on_Si": 0.3, "share_of_its_oxygens_on_Hf": 0.75}}, "Si_O_Si_bridges": 42, "oxygens_on_one_Si": 12, "O_O_bonds": 0}, "structure_from_the_learned_potentials": {"cell_angstrom": [10.5, 10.5, 29.0], "elements": "Si Si Si O O O O O Si O O O O O O O O O Si O Si O O O Si O O O O O Si O Si O O Si Si O Si Si Si O O O Si O O O Si O O Si O Si Si O O O O O O O O Si O O O Si Si O Si Si Hf O O Hf Hf O Hf O O O O O O Hf O Hf O Hf Hf O O Hf Hf O O O O Hf O O Hf O O O O Hf Hf Hf O Hf O O O O O Hf O O O O O Hf O Hf Hf O Hf O O O Hf O Hf O O O O O Hf O O O Ga Ga O Yb O Yb O O O Yb O Yb O O O O Ga O O Ga", "tags": "10100011001001011011010010101011010110001111011001101101000110010101100012212221222112122222121212221112112111221111212111212122111122222121112111111111111111111111", "positions_angstrom": [[4.945, 5.316, 11.796], [5.356, 6.507, 5.938], [5.574, 1.527, 9.225], [4.18, 5.397, 5.777], [1.628, 4.806, 5.706], [1.114, 8.47, 7.872], [6.103, 0.102, 9.67], [3.677, 9.339, 17.849], [8.049, 5.33, 6.15], [6.78, 2.412, 8.603], [2.834, 2.07, 12.351], [6.089, 2.103, 6.086], [2.906, 4.525, 8.002], [2.965, 0.043, 10.725], [0.042, 10.028, 6.074], [8.422, 2.096, 10.415], [6.029, 4.144, 12.18], [6.75, 5.894, 5.345], [3.182, 5.539, 9.298], [5.613, 6.697, 12.355], [1.043, 8.726, 6.28], [8.138, 8.623, 17.062], [2.514, 9.02, 5.721], [9.442, 9.755, 8.406], [0.799, 1.981, 9.461], [4.476, 9.098, 7.624], [5.696, 8.052, 9.732], [7.927, 3.803, 6.659], [1.465, 9.988, 12.806], [8.487, 1.21, 6.855], [9.085, 3.582, 10.47], [2.361, 2.252, 9.656], [0.017, 8.71, 9.03], [0.879, 4.552, 12.571], [3.513, 2.834, 6.065], [3.284, 1.673, 10.883], [8.763, 1.217, 13.926], [0.571, 7.324, 5.62], [4.574, 1.642, 6.438], [4.758, 7.742, 8.458], [6.428, 9.277, 10.513], [0.385, 0.816, 10.632], [8.037, 9.336, 10.622], [5.773, 9.289, 11.997], [0.358, 5.767, 6.059], [0.1, 3.324, 9.959], [0.84, 8.907, 10.403], [5.62, 6.753, 7.521], [9.351, 6.058, 8.585], [2.031, 5.604, 10.436], [8.733, 4.889, 9.565], [4.083, 9.208, 6.044], [4.581, 5.276, 10.175], [2.011, 5.55, 12.101], [9.804, 0.37, 7.278], [9.679, 7.379, 9.391], [4.896, 7.964, 5.319], [0.142, 5.61, 7.68], [4.504, 1.344, 8.042], [1.364, 4.383, 15.321], [4.794, 2.118, 10.513], [0.369, 1.413, 7.982], [4.37, 0.25, 5.62], [7.388, 3.755, 12.945], [9.456, 5.36, 5.323], [3.532, 5.076, 12.541], [3.315, 7.041, 8.625], [1.473, 10.134, 11.201], [5.626, 8.137, 13.14], [8.207, 6.273, 7.471], [3.06, 4.377, 6.378], [7.349, 2.369, 7.067], [7.834, 5.126, 16.187], [9.854, 5.228, 23.625], [6.357, 8.035, 23.68], [6.662, 7.446, 18.076], [1.108, 9.186, 23.249], [9.856, 10.478, 23.626], [8.105, 3.936, 23.254], [9.911, 6.428, 20.062], [1.106, 7.716, 21.859], [1.104, 5.192, 21.667], [2.855, 5.229, 23.62], [7.789, 4.687, 14.198], [9.882, 1.21, 20.005], [2.856, 1.353, 22.15], [6.424, 6.538, 16.388], [8.108, 9.185, 23.253], [6.353, 2.786, 23.681], [6.355, 1.349, 22.156], [1.105, 3.936, 23.248], [8.103, 2.465, 21.867], [4.333, 3.792, 18.439], [2.857, 6.602, 22.15], [9.963, 2.536, 18.064], [4.614, 10.442, 21.668], [6.543, 6.469, 20.039], [2.857, 8.039, 23.676], [4.611, 5.193, 21.669], [4.606, 3.936, 23.251], [2.803, 0.616, 19.938], [2.784, 6.05, 19.861], [0.882, 5.041, 19.56], [8.106, 7.715, 21.864], [6.863, 8.288, 14.174], [1.348, 3.486, 18.356], [8.105, 5.189, 21.67], [4.811, 5.296, 19.591], [2.288, 8.486, 14.058], [2.79, 0.517, 16.937], [4.608, 7.717, 21.862], [9.854, 1.35, 22.153], [0.932, 6.152, 17.869], [1.585, 7.815, 15.846], [9.071, 0.174, 12.756], [4.709, 7.005, 18.503], [8.105, 10.44, 21.671], [6.127, 2.627, 18.196], [6.355, 5.226, 23.627], [9.595, 3.919, 19.502], [8.736, 4.043, 12.013], [6.562, 3.641, 16.645], [1.104, 10.442, 21.666], [0.891, 10.305, 19.568], [9.859, 8.038, 23.676], [8.02, 0.088, 19.522], [4.609, 9.186, 23.251], [1.104, 2.465, 21.859], [2.817, 7.395, 17.855], [6.424, 9.298, 19.099], [8.034, 1.56, 18.155], [0.94, 0.832, 17.768], [6.357, 6.6, 22.154], [4.606, 2.467, 21.861], [9.855, 6.601, 22.152], [6.356, 10.476, 23.629], [2.857, 10.479, 23.619], [6.216, 1.19, 20.032], [2.854, 2.788, 23.674], [4.213, 8.369, 13.9], [4.669, 10.39, 19.418], [2.936, 2.123, 15.782], [9.856, 2.788, 23.678], [9.66, 6.099, 15.515], [7.776, 9.184, 15.383], [8.807, 0.432, 11.011], [8.241, 6.073, 18.133], [9.883, 7.643, 18.177], [7.527, 2.216, 13.46], [2.844, 3.94, 16.836], [10.156, 2.079, 14.181], [4.665, 1.167, 17.849], [9.499, 9.269, 19.456], [1.785, 1.534, 14.025], [2.308, 10.255, 15.207], [10.091, 4.284, 14.147], [6.581, 4.016, 19.58], [9.318, 3.617, 16.611], [8.342, 0.365, 15.241], [1.329, 8.558, 18.752], [8.128, 5.094, 19.766], [3.178, 5.959, 16.592], [1.787, 7.008, 12.83], [0.982, 6.058, 15.932]]}, "structure_after_r2SCAN": {"cell_angstrom": [10.5, 10.5, 29.0], "elements": "Si Si Si O O O O O Si O O O O O O O O O Si O Si O O O Si O O O O O Si O Si O O Si Si O Si Si Si O O O Si O O O Si O O Si O Si Si O O O O O O O O Si O O O Si Si O Si Si Hf O O Hf Hf O Hf O O O O O O Hf O Hf O Hf Hf O O Hf Hf O O O O Hf O O Hf O O O O Hf Hf Hf O Hf O O O O O Hf O O O O O Hf O Hf Hf O Hf O O O Hf O Hf O O O O O Hf O O O Ga Ga O Yb O Yb O O O Yb O Yb O O O O Ga O O Ga", "tags": "10100011001001011011010010101011010110001111011001101101000110010101100012212221222112122222121212221112112111221111212111212122111122222121112111111111111111111111", "positions_angstrom": [[4.822, 5.362, 11.803], [5.356, 6.507, 5.938], [5.577, 1.527, 9.22], [4.18, 5.397, 5.777], [1.628, 4.806, 5.706], [1.114, 8.47, 7.872], [6.134, 0.109, 9.647], [3.411, 9.611, 17.833], [8.049, 5.33, 6.15], [6.78, 2.412, 8.603], [2.793, 2.157, 12.292], [6.089, 2.103, 6.086], [2.906, 4.525, 8.002], [2.945, 0.096, 10.686], [0.042, 10.028, 6.074], [8.388, 2.128, 10.435], [5.888, 4.182, 12.18], [6.75, 5.894, 5.345], [3.127, 5.552, 9.293], [5.476, 6.748, 12.363], [1.043, 8.726, 6.28], [7.86, 8.88, 17.038], [2.514, 9.02, 5.721], [9.442, 9.755, 8.406], [0.781, 2.025, 9.444], [4.476, 9.098, 7.624], [5.698, 8.05, 9.728], [7.927, 3.803, 6.659], [1.426, 10.091, 12.77], [8.487, 1.21, 6.855], [9.04, 3.615, 10.476], [2.342, 2.311, 9.626], [0.017, 8.71, 9.03], [0.728, 4.731, 12.565], [3.513, 2.834, 6.065], [3.272, 1.726, 10.843], [8.695, 1.34, 13.895], [0.571, 7.324, 5.62], [4.574, 1.642, 6.438], [4.758, 7.742, 8.458], [6.409, 9.284, 10.506], [0.365, 0.851, 10.602], [8.017, 9.328, 10.671], [5.669, 9.337, 11.948], [0.358, 5.767, 6.059], [0.059, 3.346, 9.968], [0.832, 8.936, 10.402], [5.62, 6.753, 7.521], [9.351, 6.058, 8.585], [1.957, 5.679, 10.417], [8.712, 4.91, 9.559], [4.083, 9.208, 6.044], [4.502, 5.276, 10.186], [1.906, 5.676, 12.084], [9.804, 0.37, 7.278], [9.686, 7.378, 9.394], [4.896, 7.964, 5.319], [0.142, 5.61, 7.68], [4.504, 1.344, 8.042], [1.092, 4.685, 15.309], [4.796, 2.127, 10.502], [0.369, 1.413, 7.982], [4.37, 0.25, 5.62], [7.262, 3.828, 12.917], [9.456, 5.36, 5.323], [3.401, 5.144, 12.54], [3.315, 7.041, 8.625], [1.455, 10.188, 11.16], [5.521, 8.204, 13.108], [8.207, 6.273, 7.471], [3.06, 4.377, 6.378], [7.349, 2.369, 7.067], [7.58, 5.409, 16.094], [9.545, 5.51, 23.519], [6.048, 8.317, 23.574], [6.363, 7.715, 17.99], [0.799, 9.468, 23.143], [9.547, 10.76, 23.52], [7.796, 4.218, 23.148], [9.604, 6.712, 19.977], [0.797, 7.998, 21.753], [0.795, 5.474, 21.561], [2.546, 5.51, 23.515], [7.611, 4.808, 14.153], [9.589, 1.506, 19.917], [2.547, 1.635, 22.045], [6.171, 6.818, 16.293], [7.799, 9.467, 23.148], [6.044, 3.068, 23.575], [6.046, 1.631, 22.05], [0.796, 4.218, 23.143], [7.794, 2.747, 21.761], [4.048, 4.063, 18.371], [2.548, 6.884, 22.045], [9.697, 2.819, 17.976], [4.305, 10.724, 21.562], [6.231, 6.754, 19.953], [2.548, 8.32, 23.57], [4.302, 5.475, 21.563], [4.297, 4.218, 23.145], [2.512, 0.916, 19.852], [2.49, 6.354, 19.779], [0.585, 5.326, 19.468], [7.798, 7.997, 21.759], [6.824, 8.357, 14.061], [1.073, 3.787, 18.284], [7.796, 5.471, 21.565], [4.517, 5.574, 19.499], [2.215, 8.642, 14.033], [2.549, 0.779, 16.871], [4.299, 7.999, 21.757], [9.545, 1.632, 22.048], [0.635, 6.458, 17.817], [1.323, 8.113, 15.778], [9.069, 0.296, 12.746], [4.427, 7.263, 18.401], [7.796, 10.722, 21.565], [5.847, 2.914, 18.122], [6.046, 5.508, 23.522], [9.314, 4.204, 19.394], [8.62, 4.105, 12.0], [6.306, 3.944, 16.6], [0.795, 10.724, 21.561], [0.594, 10.612, 19.468], [9.55, 8.32, 23.571], [7.724, 0.378, 19.42], [4.3, 9.468, 23.146], [0.795, 2.747, 21.754], [2.532, 7.679, 17.815], [6.137, 9.591, 19.004], [7.756, 1.867, 18.082], [0.672, 1.124, 17.676], [6.048, 6.882, 22.049], [4.297, 2.749, 21.755], [9.546, 6.883, 22.046], [6.047, 10.758, 23.524], [2.548, 10.761, 23.513], [5.932, 1.479, 19.943], [2.545, 3.07, 23.569], [4.142, 8.494, 13.917], [4.388, 10.679, 19.336], [2.632, 2.372, 15.718], [9.547, 3.07, 23.572], [9.372, 6.399, 15.471], [7.646, 9.302, 15.294], [8.774, 0.45, 10.986], [7.941, 6.351, 18.047], [9.591, 7.935, 18.114], [7.425, 2.299, 13.45], [2.593, 4.206, 16.743], [10.044, 2.258, 14.161], [4.39, 1.447, 17.767], [9.215, 9.586, 19.362], [1.662, 1.657, 13.917], [2.271, 10.442, 15.148], [9.889, 4.471, 14.116], [6.281, 4.306, 19.496], [9.07, 3.893, 16.526], [8.283, 0.471, 15.203], [1.042, 8.877, 18.655], [7.841, 5.366, 19.667], [2.878, 6.256, 16.549], [1.758, 7.158, 12.803], [0.705, 6.365, 15.881]]}, "run_times": ["melt and quench of 2 cells with the learned potential PET-MAD, 64 runs (164 atoms): 2,583 to 5,877 s each on 4 vCPUs (AMD EPYC, Intel Xeon).", "r²SCAN relaxation in VASP, 128 runs (164 atoms): 961 to 6,635 s each on 16 vCPUs (AMD EPYC, Intel Xeon).", "HSE06 single point in VASP, 4 runs (164 atoms): 1,147 to 1,885 s each on 16 vCPUs (AMD EPYC, Intel Xeon)."]}